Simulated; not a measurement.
{"formula": "MgZrCoPt", "space_group": "F-43m", "property": "Bader charges", "method": {"name": "r²SCAN, with Bader's analysis of the density", "program": "our DFT code", "known_error": "In our tests on over 100 crystals, our DFT code's and VASP's mean charges of an element differed by 0.01 e in the median, and by about 0.3 e at most, in perchlorates, where our DFT code's match a calculation with all the electrons."}, "notes": ["A Bader charge is not an oxidation state: in a salt it's usually smaller, and in an alloy it also counts how the atoms share the space.", "Our own script averages the atoms' charges, and gives any maximum of the density on a bond between two like atoms of a non-metal or metalloid to those atoms.", "Electrons between the atoms, as in an electride, count as an atom's unless the density has a maximum there.", "The values leave out spin–orbit coupling.", "The remaining notes are on the crystal's structure and ground state.", "r²SCAN puts the magnetic metals Cr, Fe and Co too low in energy beside many of their compounds, so one that has been made can seem unstable, most of all where that element is among its competing phases.", "r²SCAN can give a metal moments that are too large, or that the real one lacks, and can choose the wrong order."], "values": {"mean_charges_e": {"Mg": 1.59, "Zr": 1.63, "Co": -0.8, "Pt": -2.41}, "mean_basin_volumes_Å3": {"Mg": 5.3, "Zr": 13.4, "Co": 18.1, "Pt": 28.4}}, "structure": {"cell": {"a": 6.392}, "sites": [["Mg", "4a", 0, 0, 0], ["Zr", "4b", 0.5, 0.5, 0.5], ["Co", "4c", 0.25, 0.25, 0.25], ["Pt", "4d", 0.75, 0.75, 0.75]], "relaxed_in": "r²SCAN", "starting_structure": "a calculated one from the Alexandria database"}, "ground_state": {"method": "r²SCAN", "program": "our DFT code", "energy_above_hull_meV_per_atom": 26, "magnetic_order": "antiferromagnetic"}, "run_times": {"this_property": ["Our DFT code, r²SCAN single point with Bader charges (8 atoms, 640 k-points, spin-polarised): 62 s on 4 vCPUs (AMD EPYC)."]}}